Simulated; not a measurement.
{"formula": "LiBi(BO3)2", "space_group": "R-3", "property": "relaxed structure and formation energy", "method": {"name": "r²SCAN", "program": "dft", "known_error": "On oxides and halides in our tests, it missed measured formation enthalpies by 0.07 eV per atom and volumes by 1% on average. Its competing phases and elements may have used any of our builds. Put on one zero, their energies agreed within 0.13 meV per atom in nine of ten, but about one magnetic run in fifty ended in another state."}, "notes": ["A learned potential took the relaxation's first steps, and DFT finished it. No distortion of lower symmetry was looked for, except any that an order of spins or orbitals brings, so the crystal may be unstable against one.", "The values with spin–orbit coupling rest on a further run, with no atom moved. All the others leave it out. In our tests on four compounds of Pb, formation energies lay 0.12 eV per atom below measured enthalpies on average without the coupling, and 0.03 below with it.", "The hull is built from a list of measured and predicted phases of these elements, in the same method. Most of those were relaxed by a learned potential and then loosely by DFT, which in a few left the potential's cell as it was.", "Without spin–orbit coupling, which lowers free atoms of Tl, Pb, Bi and Po, the cohesive energy is too high.", "The formation energy is relative to bcc Li, rhombohedral Bi, α-rhombohedral B and O₂ molecules.", "The relaxed crystal is itself among the listed phases, one from the Materials Project.", "The gap in r²SCAN is typically 20 to 30% too narrow, by our tests."], "caution": "Some of these results are doubtful; see the notes after them.", "values": {"formation_energy_eV_per_atom": -1.96, "energy_above_hull_meV_per_atom": 60, "cohesive_energy_eV_per_atom": 5.29, "band_gap_eV": 2.16, "gap_is_direct": false, "least_direct_gap_eV": 2.43, "density_g_per_cm3": 5.44, "volume_Å3_per_atom": 10.19, "magnetic_order": "none", "formation_energy_with_spin_orbit_eV_per_atom": -1.912, "band_gap_with_spin_orbit_eV": 2.19, "least_direct_gap_with_spin_orbit_eV": 2.46, "dimensions_of_bonding": 3, "is_polar": false, "nearest_neighbours_Å": {"B–O": 1.38, "Bi–O": 2.12, "Li–O": 2.17}, "neighbours": {"Li": "6 O at 2.17 Å [LiO₆ octahedron, angles 87 to 93°]", "Bi": "6 O at 2.12 Å [BiO₆ octahedron]", "B": "3 O at 1.38 Å", "O": "1 B at 1.38 Å, 1 Bi at 2.12 Å and 1 Li at 2.17 Å"}, "shortest_distances_of_other_pairs_Å": {"Li–Bi": 3.77}, "lowest_mixture_of_other_formulas": [{"formula": "LiBO2", "space_group": "I-42d", "share_of_atoms": 0.4, "formation_energy_eV_per_atom": -2.562, "structure_is_from": "the Materials Project"}, {"formula": "Bi3B5O12", "space_group": "Pnma", "share_of_atoms": 0.286, "formation_energy_eV_per_atom": -2.15, "structure_is_from": "the Materials Project"}, {"formula": "Bi4O3(BO3)2", "space_group": "P2_1/c", "share_of_atoms": 0.214, "formation_energy_eV_per_atom": -1.764, "structure_is_from": "the Materials Project"}, {"formula": "O2", "space_group": "C2/m", "share_of_atoms": 0.1, "formation_energy_eV_per_atom": -0.028, "structure_is_from": "the Materials Project"}], "energy_above_that_mixture_meV_per_atom": 60}, "structure": {"cell": {"a": 4.799, "c": 15.328}, "sites": [["Li", "3a", 0, 0, 0], ["Bi", "3b", 0, 0, 0.5], ["B", "6c", 0, 0, 0.2461], ["O", "18f", -0.001, 0.2861, 0.7529]], "relaxed_in": "r²SCAN", "before_relaxation": {"source": "a calculated one from the Alexandria database", "space_group": "R-3", "cell": {"a": 4.876, "c": 15.721}, "sites": [["Li", "3a", 0, 0, 0], ["Bi", "3b", 0, 0, 0.5], ["B", "6c", 0, 0, 0.2453], ["O", "18f", 0.0013, 0.2846, 0.7532]]}}, "notes_on_the_results": {"notes": ["Through its 6 O, Li shares corners with 6 Bi and 6 B. Through its 6 O, Bi shares corners with 6 Li and 6 B. Through its 3 O, B shares corners with 3 Li and 3 Bi.", "Learned potentials relaxed some other structures of this formula and put them higher, and DFT didn't calculate them, so one may still be lower. The nearest is in space group P2_1/c, and is estimated to lie about 40 meV per atom higher.", "No moments survive from a start with parallel spins.", "The band gap is indirect, from a point near k = (0.24, 0.31, 0) to the zone-boundary point k = (0, 0, 1.5). The least direct gap lies at Γ. Here k is in the reciprocal axes of the conventional cell."]}, "run_times": {"relaxation_and_ground_state": ["The learned potential PET-MAD, first guess at the structure, which DFT may not use (10 atoms): 18 s on 4 vCPUs (AMD EPYC).", "r²SCAN single point, 3 runs (10 atoms): from 4 s (4×4×4 k-mesh) to 10 s (100 k-points, spin-polarised) on 4 vCPUs (Intel Xeon), summing to 22 s.", "r²SCAN relaxation (10 atoms, 100 k-points, 6 steps): 9 s on 4 vCPUs (Intel Xeon).", "r²SCAN single point with band energies, 2 runs (10 atoms, 100 k-points): 7 s (bands at 51 k-points) and 14 s (bands at 140 k-points) on 4 vCPUs (Intel Xeon).", "r²SCAN+SOC single point with band energies (10 atoms, 4×4×4 k-mesh, bands at 9 k-points): 8 s on 4 vCPUs (Intel Xeon).", "Together these used 5.2 vCPU-minutes."]}}